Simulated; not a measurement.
{"formula": "Y2Cu2Si", "space_group": "C2/c", "property": "Bader charges", "method": {"name": "r²SCAN, with Bader's analysis of the density", "program": "our DFT code", "known_error": "In our tests on over 100 crystals, our DFT code's and VASP's mean charges of an element differed by 0.01 e in the median, and by about 0.3 e at most, in perchlorates, where our DFT code's match a calculation with all the electrons."}, "notes": ["A Bader charge is not an oxidation state: in a salt it's usually smaller, and in an alloy it also counts how the atoms share the space.", "Our own script averages the atoms' charges, and gives any maximum of the density on a bond between two like atoms of a non-metal or metalloid to those atoms.", "Electrons between the atoms, as in an electride, count as an atom's unless the density has a maximum there."], "caution": "The crystal's structure or ground state is in some doubt; see the notes after the results.", "structure": {"cell": {"a": 9.349, "b": 5.482, "c": 7.551, "beta": 102.81}, "sites": [["Y", "8f", 0.1495, 0.129, 0.1497], ["Cu", "8f", 0.1322, 0.3702, 0.5003], ["Si", "4e", 0, 0.639, 0.25]], "relaxed_in": "r²SCAN", "starting_structure": "a calculated one from the Alexandria database"}, "values": {"mean_charges_e": {"Y": 1.55, "Cu": -1.01, "Si": -1.08}, "mean_basin_volumes_Å3": {"Y": 16.3, "Cu": 19.1, "Si": 23.5}}, "ground_state": {"method": "r²SCAN", "program": "our DFT code", "energy_above_hull_meV_per_atom": 94, "magnetic_order": "antiferromagnetic"}, "notes_on_the_results": {"notes": ["The remaining notes are on the crystal's structure and ground state.", "Only some starts reach its moments, and DFT often gives such a metal moments that the real one lacks, so this one's may not be real."]}, "run_times": {"this_property": ["Our DFT code, r²SCAN single point with Bader charges, 2 runs (20 atoms, 270 k-points, spin-polarised): 93 s to 1.8 min each on 16 vCPUs (AMD EPYC)."]}}